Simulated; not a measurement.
{"material": "amorphous HfO₂ on 4H-SiC", "family": "amorphous insulators on GaN and silicon carbide", "design": {"channel": "4H-SiC", "host": "Hf", "guest": null, "share": 0.3, "nitrogen": 0}, "what": "one periodic stack of amorphous HfO₂ and 4H-SiC(0001), with two interfaces", "formula": "Hf31C120H24O74Si120", "method": "Quenched from the melt with the learned potential PET-MAD, and partly relaxed in r²SCAN with the channel's inner planes held. The barriers use this stack's line-up, HSE06 edges for the channel, and dielectric-dependent PBE0 edges for the vibrating glass. The channel is two mirrored halves, whose backs are capped with hydrogen and face each other across a gap.", "check_against_measurements": {"summary": "Barriers for holes were compared with 18 photoemission values from three groups, mostly of simple oxides on GaN. A change of insulator within one group's values was 0.63 eV off, against 1.03 eV for predicting no change, but among the metal oxides alone it was hardly better than predicting no change. Barriers for electrons failed the same check (1.6 eV off, no better than no change), and oxynitrides, the interface's own dipole and the other properties are unchecked.", "properties": {"barrier for holes": {"bar": "missed, with an error in a change of 0.63 eV, where 0.5 was allowed and predicting no change gives 1.03", "least_change_taken_as_resolved": "0.65 eV"}}, "failed": {"barrier for electrons": "an error in a change of 1.63 eV, against a bar of 0.50 and 1.60 for predicting no change"}}, "caveats": ["The hybrid's gaps of these glasses can miss those of real films by about 2 eV either way. Silica's is 9.9 eV against a measured 8.9 (Afanas'ev and Stesmans, 2000), and MgO's barriers on GaN are 2.3 eV for holes and 0.1 for electrons, against a measured 1.2 and 2.8 (Supardan and colleagues, 2019)."], "caution": "Some of these results are doubtful; see the notes after them.", "against_photoemission": "In this design's mean, the insulator's conduction edge over the channel's valence edge is 0.43 eV above one group's measured value, and the barrier for holes is 0.51 eV above one group's measured value.", "quench_ps": 13.8, "barriers_ev": {"electrons": 1.125, "holes": 1.972}, "r2scan_gap_at_one_k_point_ev": 3.025, "largest_force_left_ev_angstrom": 0.1, "structure_from_learned_potential": {"lattice_angstrom": [[9.228, 5.328, 0.0], [-9.228, 5.328, 0.0], [0.0, 0.0, 43.275]], "sites_fractional": [["Si", 0.9972, 0.5026, 0.632], ["Si", 0.1669, 0.8381, 0.6347], ["Si", 0.9988, 0.0025, 0.634], ["Si", 0.1675, 0.3349, 0.6332], ["Si", 0.3313, 0.6684, 0.6329], ["Si", 0.3321, 0.1688, 0.6329], ["Si", 0.4985, 0.504, 0.6324], ["Si", 0.6658, 0.8369, 0.634], ["Si", 0.4988, 0.0029, 0.6338], ["Si", 0.6663, 0.3364, 0.633], ["Si", 0.8286, 0.6682, 0.6338], ["Si", 0.8303, 0.1659, 0.6337], ["C", 0.1648, 0.6699, 0.619], ["C", 0.3332, 0.0029, 0.619], ["C", 0.1657, 0.1683, 0.6188], ["C", 0.3311, 0.5013, 0.6183], ["C", 0.499, 0.8359, 0.6194], ["C", 0.499, 0.3359, 0.6189], ["C", 0.6643, 0.6704, 0.6185], ["C", 0.8322, 0.0018, 0.6191], ["C", 0.6661, 0.1682, 0.619], ["C", 0.8319, 0.503, 0.6184], ["C", 0.9988, 0.8352, 0.62], ["C", 0.9986, 0.3336, 0.6195], ["Si", 0.1662, 0.6676, 0.5752], ["Si", 0.3333, 0.0004, 0.5753], ["Si", 0.1664, 0.1668, 0.5751], ["Si", 0.3328, 0.5001, 0.5749], ["Si", 0.5, 0.8338, 0.5754], ["Si", 0.4998, 0.3336, 0.5751], ["Si", 0.6663, 0.6676, 0.5751], ["Si", 0.833, 0.0001, 0.5753], ["Si", 0.6665, 0.1667, 0.5753], ["Si", 0.8331, 0.5007, 0.575], ["Si", 0.9998, 0.8336, 0.5758], ["Si", 0.9996, 0.333, 0.5753], ["C", 0.1667, 0.5, 0.5607], ["C", 0.3333, 0.8333, 0.5607], ["C", 0.1667, 1.0, 0.5607], ["C", 0.3333, 0.3333, 0.5607], ["C", 0.5, 0.6667, 0.5607], ["C", 0.5, 0.1667, 0.5607], ["C", 0.6667, 0.5, 0.5607], ["C", 0.8333, 0.8333, 0.5607], ["C", 0.6667, 1.0, 0.5607], ["C", 0.8333, 0.3333, 0.5607], ["C", 0.0, 0.6667, 0.5607], ["C", 0.0, 0.1667, 0.5607], ["Si", 0.1667, 0.5, 0.5169], ["Si", 0.3333, 0.8333, 0.5169], ["Si", 0.1667, 1.0, 0.5169], ["Si", 0.3333, 0.3333, 0.5169], ["Si", 0.5, 0.6667, 0.5169], ["Si", 0.5, 0.1667, 0.5169], ["Si", 0.6667, 0.5, 0.5169], ["Si", 0.8333, 0.8333, 0.5169], ["Si", 0.6667, 1.0, 0.5169], ["Si", 0.8333, 0.3333, 0.5169], ["Si", 0.0, 0.6667, 0.5169], ["Si", 0.0, 0.1667, 0.5169], ["C", 0.1667, 0.6667, 0.5023], ["C", 0.3333, 0.0, 0.5023], ["C", 0.1667, 0.1667, 0.5023], ["C", 0.3333, 0.5, 0.5023], ["C", 0.5, 0.8333, 0.5023], ["C", 0.5, 0.3333, 0.5023], ["C", 0.6667, 0.6667, 0.5023], ["C", 0.8333, 0.0, 0.5023], ["C", 0.6667, 0.1667, 0.5023], ["C", 0.8333, 0.5, 0.5023], ["C", 0.0, 0.8333, 0.5023], ["C", 0.0, 0.3333, 0.5023], ["Si", 0.1667, 0.6667, 0.4587], ["Si", 0.3333, 0.0, 0.4587], ["Si", 0.1667, 0.1667, 0.4587], ["Si", 0.3333, 0.5, 0.4587], ["Si", 0.5, 0.8333, 0.4587], ["Si", 0.5, 0.3333, 0.4587], ["Si", 0.6667, 0.6667, 0.4587], ["Si", 0.8333, 0.0, 0.4587], ["Si", 0.6667, 0.1667, 0.4587], ["Si", 0.8333, 0.5, 0.4587], ["Si", 0.0, 0.8333, 0.4587], ["Si", 0.0, 0.3333, 0.4587], ["C", 1.0, 0.5, 0.4443], ["C", 0.1667, 0.8333, 0.4443], ["C", 0.0, 0.0, 0.4443], ["C", 0.1667, 0.3333, 0.4443], ["C", 0.3333, 0.6667, 0.4443], ["C", 0.3333, 0.1667, 0.4443], ["C", 0.5, 0.5, 0.4443], ["C", 0.6667, 0.8333, 0.4443], ["C", 0.5, 1.0, 0.4443], ["C", 0.6667, 0.3333, 0.4443], ["C", 0.8333, 0.6667, 0.4443], ["C", 0.8333, 0.1667, 0.4443], ["Si", 1.0, 0.5, 0.4005], ["Si", 0.1667, 0.8333, 0.4005], ["Si", 0.0, 0.0, 0.4005], ["Si", 0.1667, 0.3333, 0.4005], ["Si", 0.3333, 0.6667, 0.4005], ["Si", 0.3333, 0.1667, 0.4005], ["Si", 0.5, 0.5, 0.4005], ["Si", 0.6667, 0.8333, 0.4005], ["Si", 0.5, 1.0, 0.4005], ["Si", 0.6667, 0.3333, 0.4005], ["Si", 0.8333, 0.6667, 0.4005], ["Si", 0.8333, 0.1667, 0.4005], ["C", 0.1667, 0.6667, 0.386], ["C", 0.3333, 0.0, 0.386], ["C", 0.1667, 0.1667, 0.386], ["C", 0.3333, 0.5, 0.386], ["C", 0.5, 0.8333, 0.386], ["C", 0.5, 0.3333, 0.386], ["C", 0.6667, 0.6667, 0.386], ["C", 0.8333, 0.0, 0.386], ["C", 0.6667, 0.1667, 0.386], ["C", 0.8333, 0.5, 0.386], ["C", 0.0, 0.8333, 0.386], ["C", 0.0, 0.3333, 0.386], ["H", 0.1667, 0.6667, 0.3612], ["H", 0.3333, 0.0, 0.3612], ["H", 0.1667, 0.1667, 0.3612], ["H", 0.3333, 0.5, 0.3612], ["H", 0.5, 0.8333, 0.3612], ["H", 0.5, 0.3333, 0.3612], ["H", 0.6667, 0.6667, 0.3612], ["H", 0.8333, 0.0, 0.3612], ["H", 0.6667, 0.1667, 0.3612], ["H", 0.8333, 0.5, 0.3612], ["H", 0.0, 0.8333, 0.3612], ["H", 0.0, 0.3333, 0.3612], ["Si", 0.9997, 0.4962, 0.9992], ["Si", 0.1706, 0.8358, 0.9975], ["Si", 0.0041, 0.001, 0.9988], ["Si", 0.1714, 0.3341, 0.9999], ["Si", 0.3332, 0.6632, 0.9987], ["Si", 0.3373, 0.1652, 0.9991], ["Si", 0.4995, 0.4987, 0.9995], ["Si", 0.6695, 0.8296, 0.0027], ["Si", 0.5051, 0.0004, 0.0031], ["Si", 0.669, 0.3327, 0.001], ["Si", 0.8377, 0.6635, 0.0001], ["Si", 0.8357, 0.165, 0.0012], ["C", 0.1673, 0.6668, 0.0126], ["C", 0.3355, 0.9985, 0.0145], ["C", 0.17, 0.1663, 0.0137], ["C", 0.335, 0.4994, 0.0146], ["C", 0.5011, 0.83, 0.0148], ["C", 0.5011, 0.3332, 0.014], ["C", 0.6692, 0.6626, 0.0145], ["C", 0.8366, 0.9987, 0.0149], ["C", 0.671, 0.1674, 0.0157], ["C", 0.8361, 0.4991, 0.0151], ["C", 0.003, 0.8336, 0.0131], ["C", 0.0031, 0.3318, 0.0142], ["Si", 0.1666, 0.667, 0.0572], ["Si", 0.333, 0.9994, 0.0581], ["Si", 0.1673, 0.1666, 0.0578], ["Si", 0.3334, 0.4997, 0.0581], ["Si", 0.4995, 0.8322, 0.0585], ["Si", 0.4998, 0.3334, 0.0579], ["Si", 0.6671, 0.6654, 0.0583], ["Si", 0.8344, 0.0, 0.0585], ["Si", 0.6677, 0.1672, 0.0589], ["Si", 0.834, 0.5002, 0.0584], ["Si", 0.0008, 0.8335, 0.0575], ["Si", 0.0007, 0.3333, 0.0581], ["C", 0.1667, 0.5, 0.0726], ["C", 0.3333, 0.8333, 0.0726], ["C", 0.1667, 1.0, 0.0726], ["C", 0.3333, 0.3333, 0.0726], ["C", 0.5, 0.6667, 0.0726], ["C", 0.5, 0.1667, 0.0726], ["C", 0.6667, 0.5, 0.0726], ["C", 0.8333, 0.8333, 0.0726], ["C", 0.6667, 1.0, 0.0726], ["C", 0.8333, 0.3333, 0.0726], ["C", 0.0, 0.6667, 0.0726], ["C", 0.0, 0.1667, 0.0726], ["Si", 0.1667, 0.5, 0.1164], ["Si", 0.3333, 0.8333, 0.1164], ["Si", 0.1667, 1.0, 0.1164], ["Si", 0.3333, 0.3333, 0.1164], ["Si", 0.5, 0.6667, 0.1164], ["Si", 0.5, 0.1667, 0.1164], ["Si", 0.6667, 0.5, 0.1164], ["Si", 0.8333, 0.8333, 0.1164], ["Si", 0.6667, 1.0, 0.1164], ["Si", 0.8333, 0.3333, 0.1164], ["Si", 0.0, 0.6667, 0.1164], ["Si", 0.0, 0.1667, 0.1164], ["C", 0.1667, 0.6667, 0.1309], ["C", 0.3333, 0.0, 0.1309], ["C", 0.1667, 0.1667, 0.1309], ["C", 0.3333, 0.5, 0.1309], ["C", 0.5, 0.8333, 0.1309], ["C", 0.5, 0.3333, 0.1309], ["C", 0.6667, 0.6667, 0.1309], ["C", 0.8333, 0.0, 0.1309], ["C", 0.6667, 0.1667, 0.1309], ["C", 0.8333, 0.5, 0.1309], ["C", 0.0, 0.8333, 0.1309], ["C", 0.0, 0.3333, 0.1309], ["Si", 0.1667, 0.6667, 0.1746], ["Si", 0.3333, 0.0, 0.1746], ["Si", 0.1667, 0.1667, 0.1746], ["Si", 0.3333, 0.5, 0.1746], ["Si", 0.5, 0.8333, 0.1746], ["Si", 0.5, 0.3333, 0.1746], ["Si", 0.6667, 0.6667, 0.1746], ["Si", 0.8333, 0.0, 0.1746], ["Si", 0.6667, 0.1667, 0.1746], ["Si", 0.8333, 0.5, 0.1746], ["Si", 0.0, 0.8333, 0.1746], ["Si", 0.0, 0.3333, 0.1746], ["C", 1.0, 0.5, 0.189], ["C", 0.1667, 0.8333, 0.189], ["C", 0.0, 0.0, 0.189], ["C", 0.1667, 0.3333, 0.189], ["C", 0.3333, 0.6667, 0.189], ["C", 0.3333, 0.1667, 0.189], ["C", 0.5, 0.5, 0.189], ["C", 0.6667, 0.8333, 0.189], ["C", 0.5, 1.0, 0.189], ["C", 0.6667, 0.3333, 0.189], ["C", 0.8333, 0.6667, 0.189], ["C", 0.8333, 0.1667, 0.189], ["Si", 1.0, 0.5, 0.2327], ["Si", 0.1667, 0.8333, 0.2327], ["Si", 0.0, 0.0, 0.2327], ["Si", 0.1667, 0.3333, 0.2327], ["Si", 0.3333, 0.6667, 0.2327], ["Si", 0.3333, 0.1667, 0.2327], ["Si", 0.5, 0.5, 0.2327], ["Si", 0.6667, 0.8333, 0.2327], ["Si", 0.5, 1.0, 0.2327], ["Si", 0.6667, 0.3333, 0.2327], ["Si", 0.8333, 0.6667, 0.2327], ["Si", 0.8333, 0.1667, 0.2327], ["C", 0.1667, 0.6667, 0.2473], ["C", 0.3333, 0.0, 0.2473], ["C", 0.1667, 0.1667, 0.2473], ["C", 0.3333, 0.5, 0.2473], ["C", 0.5, 0.8333, 0.2473], ["C", 0.5, 0.3333, 0.2473], ["C", 0.6667, 0.6667, 0.2473], ["C", 0.8333, 0.0, 0.2473], ["C", 0.6667, 0.1667, 0.2473], ["C", 0.8333, 0.5, 0.2473], ["C", 0.0, 0.8333, 0.2473], ["C", 0.0, 0.3333, 0.2473], ["H", 0.1667, 0.6667, 0.272], ["H", 0.3333, 0.0, 0.272], ["H", 0.1667, 0.1667, 0.272], ["H", 0.3333, 0.5, 0.272], ["H", 0.5, 0.8333, 0.272], ["H", 0.5, 0.3333, 0.272], ["H", 0.6667, 0.6667, 0.272], ["H", 0.8333, 0.0, 0.272], ["H", 0.6667, 0.1667, 0.272], ["H", 0.8333, 0.5, 0.272], ["H", 0.0, 0.8333, 0.272], ["H", 0.0, 0.3333, 0.272], ["O", 0.0099, 0.0117, 0.9605], ["O", 0.5351, 0.2095, 0.9097], ["Hf", 0.8961, 0.9533, 0.8712], ["O", 0.297, 0.4875, 0.7273], ["O", 0.2932, 0.2412, 0.7883], ["O", 0.0838, 0.0864, 0.9012], ["Hf", 0.2128, 0.5743, 0.8172], ["O", 0.9804, 0.4775, 0.9619], ["Hf", 0.0139, 0.177, 0.9325], ["O", 0.4197, 0.2044, 0.7253], ["O", 0.4934, 0.506, 0.6704], ["O", 0.0002, 0.637, 0.9122], ["O", 0.8219, 0.4741, 0.7344], ["Hf", 0.1645, 0.5215, 0.6985], ["O", 0.8408, 0.8278, 0.9137], ["O", 0.1714, 0.2148, 0.7269], ["O", 0.3187, 0.6577, 0.6703], ["O", 0.2242, 0.4023, 0.8348], ["O", 0.1072, 0.4527, 0.7813], ["O", 0.2807, 0.6307, 0.8948], ["O", 0.1155, 0.3626, 0.9034], ["O", 0.387, 0.5565, 0.7812], ["O", 0.676, 0.3322, 0.9638], ["Hf", 0.4712, 0.2709, 0.8147], ["Hf", 0.5589, 0.6121, 0.8092], ["O", 0.1623, 0.6549, 0.7307], ["O", 0.8267, 0.0668, 0.9079], ["O", 0.6318, 0.274, 0.8464], ["O", 0.005, 0.832, 0.8734], ["O", 0.7251, 0.0926, 0.8133], ["Hf", 0.2068, 0.9185, 0.8535], ["O", 0.4118, 0.9022, 0.7254], ["O", 0.0818, 0.017, 0.8339], ["Hf", 0.6642, 0.973, 0.9368], ["O", 0.5683, 0.9053, 0.7703], ["O", 0.5227, 0.0083, 0.965], ["O", 0.6873, 0.8608, 0.8629], ["O", 0.9985, 0.018, 0.6715], ["O", 0.1816, 0.8558, 0.6722], ["Hf", 0.3653, 0.3424, 0.7022], ["O", 0.9929, 0.494, 0.6705], ["O", 0.2426, 0.9434, 0.9005], ["O", 0.0087, 0.1144, 0.7786], ["O", 0.9882, 0.4341, 0.8407], ["Hf", 0.3751, 0.7138, 0.7506], ["Hf", 0.783, 0.9894, 0.7807], ["O", 0.8099, 0.0211, 0.7306], ["Hf", 0.8167, 0.2472, 0.8499], ["O", 0.8402, 0.7495, 0.7307], ["O", 0.6677, 0.8436, 0.6723], ["O", 0.9543, 0.1611, 0.8557], ["O", 0.3416, 0.1931, 0.8562], ["O", 0.677, 0.3394, 0.6703], ["Hf", 0.9842, 0.1414, 0.7037], ["O", 0.1746, 0.3376, 0.9613], ["O", 0.6895, 0.5103, 0.9082], ["O", 0.8381, 0.6557, 0.9612], ["O", 0.3304, 0.1719, 0.6713], ["Hf", 0.187, 0.258, 0.8657], ["O", 0.3297, 0.6487, 0.9615], ["O", 0.5489, 0.182, 0.7837], ["O", 0.6728, 0.8244, 0.9642], ["O", 0.0161, 0.7929, 0.7856], ["O", 0.5262, 0.687, 0.9115], ["Hf", 0.1277, 0.0124, 0.7882], ["O", 0.1586, 0.9331, 0.737], ["Hf", 0.0702, 0.5381, 0.8828], ["O", 0.5399, 0.4675, 0.8415], ["O", 0.1779, 0.8561, 0.9594], ["Hf", 0.8225, 0.4482, 0.9322], ["Hf", 0.9993, 0.7211, 0.7442], ["O", 0.3654, 0.3811, 0.8982], ["Hf", 0.6129, 0.9657, 0.7073], ["O", 0.4998, 0.0058, 0.6719], ["Hf", 0.5294, 0.3492, 0.8815], ["Hf", 0.482, 0.9779, 0.8033], ["Hf", 0.1958, 0.3413, 0.7668], ["Hf", 0.3137, 0.9984, 0.7042], ["O", 0.4328, 0.6736, 0.8345], ["O", 0.8257, 0.1614, 0.6729], ["O", 0.4974, 0.5114, 0.9611], ["Hf", 0.038, 0.8419, 0.9214], ["O", 0.996, 0.332, 0.7179], ["O", 0.4353, 0.9335, 0.8485], ["O", 0.3452, 0.1559, 0.9618], ["O", 0.1739, 0.3372, 0.6721], ["O", 0.6661, 0.1786, 0.7247], ["Hf", 0.8185, 0.3407, 0.7006], ["Hf", 0.6742, 0.6743, 0.7025], ["O", 0.551, 0.7559, 0.7233], ["O", 0.1613, 0.7027, 0.8491], ["Hf", 0.3201, 0.5133, 0.9272], ["O", 0.5576, 0.4764, 0.7243], ["O", 0.3114, 0.7677, 0.7906], ["Hf", 0.3977, 0.0425, 0.9325], ["O", 0.808, 0.6632, 0.6707], ["O", 0.504, 0.9364, 0.9094], ["O", 0.7336, 0.8021, 0.7987], ["Hf", 0.6722, 0.6585, 0.9334], ["O", 0.8579, 0.3568, 0.8947], ["Hf", 0.4809, 0.7944, 0.8733], ["O", 0.5884, 0.4462, 0.7854], ["O", 0.3057, 0.0148, 0.8097], ["O", 0.8336, 0.1502, 0.9626], ["Hf", 0.6077, 0.3356, 0.7485]]}, "structure_after_r2scan": {"lattice_angstrom": [[9.228, 5.328, 0.0], [-9.228, 5.328, 0.0], [0.0, 0.0, 43.275]], "sites_fractional": [["Si", 0.9969, 0.5016, 0.632], ["Si", 0.1665, 0.8369, 0.634], ["Si", 0.9984, 0.0013, 0.6335], ["Si", 0.1669, 0.334, 0.6328], ["Si", 0.3309, 0.6674, 0.6327], ["Si", 0.3319, 0.1682, 0.6324], ["Si", 0.4981, 0.5029, 0.6321], ["Si", 0.6653, 0.8359, 0.6335], ["Si", 0.4986, 0.0024, 0.6331], ["Si", 0.6666, 0.3357, 0.6331], ["Si", 0.8286, 0.6675, 0.6336], ["Si", 0.8302, 0.1654, 0.6334], ["C", 0.1644, 0.6687, 0.6189], ["C", 0.333, 0.0024, 0.6186], ["C", 0.1654, 0.1676, 0.6186], ["C", 0.331, 0.5007, 0.6182], ["C", 0.4984, 0.835, 0.6192], ["C", 0.4994, 0.3353, 0.6189], ["C", 0.6641, 0.6694, 0.6184], ["C", 0.8319, 0.0011, 0.6188], ["C", 0.6661, 0.1679, 0.6188], ["C", 0.832, 0.5025, 0.6185], ["C", 0.9983, 0.8343, 0.6197], ["C", 0.9984, 0.3332, 0.6194], ["Si", 0.166, 0.6672, 0.5752], ["Si", 0.3333, 0.0003, 0.5751], ["Si", 0.1664, 0.1667, 0.575], ["Si", 0.3328, 0.4999, 0.5749], ["Si", 0.4998, 0.8335, 0.5753], ["Si", 0.5, 0.3335, 0.5751], ["Si", 0.6662, 0.6674, 0.5751], ["Si", 0.8329, 0.0, 0.5752], ["Si", 0.6666, 0.1667, 0.5752], ["Si", 0.8332, 0.5007, 0.5751], ["Si", 0.9997, 0.8333, 0.5757], ["Si", 0.9996, 0.3328, 0.5752], ["C", 0.1667, 0.5, 0.5607], ["C", 0.3333, 0.8333, 0.5607], ["C", 0.1667, 1.0, 0.5607], ["C", 0.3333, 0.3333, 0.5607], ["C", 0.5, 0.6667, 0.5607], ["C", 0.5, 0.1667, 0.5607], ["C", 0.6667, 0.5, 0.5607], ["C", 0.8333, 0.8333, 0.5607], ["C", 0.6667, 1.0, 0.5607], ["C", 0.8333, 0.3333, 0.5607], ["C", 0.0, 0.6667, 0.5607], ["C", 0.0, 0.1667, 0.5607], ["Si", 0.1667, 0.5, 0.5169], ["Si", 0.3333, 0.8333, 0.5169], ["Si", 0.1667, 1.0, 0.5169], ["Si", 0.3333, 0.3333, 0.5169], ["Si", 0.5, 0.6667, 0.5169], ["Si", 0.5, 0.1667, 0.5169], ["Si", 0.6667, 0.5, 0.5169], ["Si", 0.8333, 0.8333, 0.5169], ["Si", 0.6667, 1.0, 0.5169], ["Si", 0.8333, 0.3333, 0.5169], ["Si", 0.0, 0.6667, 0.5169], ["Si", 0.0, 0.1667, 0.5169], ["C", 0.1667, 0.6667, 0.5023], ["C", 0.3333, 0.0, 0.5023], ["C", 0.1667, 0.1667, 0.5023], ["C", 0.3333, 0.5, 0.5023], ["C", 0.5, 0.8333, 0.5023], ["C", 0.5, 0.3333, 0.5023], ["C", 0.6667, 0.6667, 0.5023], ["C", 0.8333, 0.0, 0.5023], ["C", 0.6667, 0.1667, 0.5023], ["C", 0.8333, 0.5, 0.5023], ["C", 0.0, 0.8333, 0.5023], ["C", 0.0, 0.3333, 0.5023], ["Si", 0.1667, 0.6667, 0.4587], ["Si", 0.3333, 0.0, 0.4587], ["Si", 0.1667, 0.1667, 0.4587], ["Si", 0.3333, 0.5, 0.4587], ["Si", 0.5, 0.8333, 0.4587], ["Si", 0.5, 0.3333, 0.4587], ["Si", 0.6667, 0.6667, 0.4587], ["Si", 0.8333, 0.0, 0.4587], ["Si", 0.6667, 0.1667, 0.4587], ["Si", 0.8333, 0.5, 0.4587], ["Si", 0.0, 0.8333, 0.4587], ["Si", 0.0, 0.3333, 0.4587], ["C", 1.0, 0.5, 0.4443], ["C", 0.1667, 0.8333, 0.4443], ["C", 0.0, 0.0, 0.4443], ["C", 0.1667, 0.3333, 0.4443], ["C", 0.3333, 0.6667, 0.4443], ["C", 0.3333, 0.1667, 0.4443], ["C", 0.5, 0.5, 0.4443], ["C", 0.6667, 0.8333, 0.4443], ["C", 0.5, 1.0, 0.4443], ["C", 0.6667, 0.3333, 0.4443], ["C", 0.8333, 0.6667, 0.4443], ["C", 0.8333, 0.1667, 0.4443], ["Si", 1.0, 0.5, 0.4005], ["Si", 0.1667, 0.8333, 0.4005], ["Si", 0.0, 0.0, 0.4005], ["Si", 0.1667, 0.3333, 0.4005], ["Si", 0.3333, 0.6667, 0.4005], ["Si", 0.3333, 0.1667, 0.4005], ["Si", 0.5, 0.5, 0.4005], ["Si", 0.6667, 0.8333, 0.4005], ["Si", 0.5, 1.0, 0.4005], ["Si", 0.6667, 0.3333, 0.4005], ["Si", 0.8333, 0.6667, 0.4005], ["Si", 0.8333, 0.1667, 0.4005], ["C", 0.1667, 0.6667, 0.386], ["C", 0.3333, 0.0, 0.386], ["C", 0.1667, 0.1667, 0.386], ["C", 0.3333, 0.5, 0.386], ["C", 0.5, 0.8333, 0.386], ["C", 0.5, 0.3333, 0.386], ["C", 0.6667, 0.6667, 0.386], ["C", 0.8333, 0.0, 0.386], ["C", 0.6667, 0.1667, 0.386], ["C", 0.8333, 0.5, 0.386], ["C", 0.0, 0.8333, 0.386], ["C", 0.0, 0.3333, 0.386], ["H", 0.1667, 0.6667, 0.3612], ["H", 0.3333, 0.0, 0.3612], ["H", 0.1667, 0.1667, 0.3612], ["H", 0.3333, 0.5, 0.3612], ["H", 0.5, 0.8333, 0.3612], ["H", 0.5, 0.3333, 0.3612], ["H", 0.6667, 0.6667, 0.3612], ["H", 0.8333, 0.0, 0.3612], ["H", 0.6667, 0.1667, 0.3612], ["H", 0.8333, 0.5, 0.3612], ["H", 0.0, 0.8333, 0.3612], ["H", 0.0, 0.3333, 0.3612], ["Si", 0.9975, 0.4944, 0.9992], ["Si", 0.1687, 0.8344, 0.9976], ["Si", 0.0027, 0.0015, 0.9997], ["Si", 0.1702, 0.3337, 0.0005], ["Si", 0.3327, 0.6645, 0.9998], ["Si", 0.3355, 0.1639, 0.9991], ["Si", 0.4979, 0.4986, 0.9996], ["Si", 0.6699, 0.8294, 0.0031], ["Si", 0.5031, 0.9988, 0.0025], ["Si", 0.6669, 0.3317, 0.0007], ["Si", 0.837, 0.663, 0.0], ["Si", 0.8321, 0.1625, 0.0011], ["C", 0.1652, 0.6655, 0.0129], ["C", 0.3343, 0.9972, 0.0144], ["C", 0.1698, 0.1664, 0.0142], ["C", 0.3341, 0.4996, 0.0149], ["C", 0.5013, 0.8305, 0.015], ["C", 0.4997, 0.3327, 0.0138], ["C", 0.6686, 0.6618, 0.0146], ["C", 0.8353, 0.9984, 0.0155], ["C", 0.6683, 0.1662, 0.0154], ["C", 0.8344, 0.4981, 0.015], ["C", 0.0018, 0.8331, 0.0131], ["C", 0.0007, 0.3301, 0.0142], ["Si", 0.166, 0.6667, 0.0573], ["Si", 0.3329, 0.9991, 0.058], ["Si", 0.1674, 0.1667, 0.0579], ["Si", 0.3333, 0.4997, 0.0582], ["Si", 0.4996, 0.8324, 0.0585], ["Si", 0.4995, 0.3333, 0.0578], ["Si", 0.667, 0.665, 0.0583], ["Si", 0.8341, 0.0001, 0.0586], ["Si", 0.6672, 0.1669, 0.0587], ["Si", 0.8336, 0.4999, 0.0582], ["Si", 0.0005, 0.8332, 0.0575], ["Si", 0.0, 0.3328, 0.058], ["C", 0.1667, 0.5, 0.0726], ["C", 0.3333, 0.8333, 0.0726], ["C", 0.1667, 1.0, 0.0726], ["C", 0.3333, 0.3333, 0.0726], ["C", 0.5, 0.6667, 0.0726], ["C", 0.5, 0.1667, 0.0726], ["C", 0.6667, 0.5, 0.0726], ["C", 0.8333, 0.8333, 0.0726], ["C", 0.6667, 1.0, 0.0726], ["C", 0.8333, 0.3333, 0.0726], ["C", 0.0, 0.6667, 0.0726], ["C", 0.0, 0.1667, 0.0726], ["Si", 0.1667, 0.5, 0.1164], ["Si", 0.3333, 0.8333, 0.1164], ["Si", 0.1667, 1.0, 0.1164], ["Si", 0.3333, 0.3333, 0.1164], ["Si", 0.5, 0.6667, 0.1164], ["Si", 0.5, 0.1667, 0.1164], ["Si", 0.6667, 0.5, 0.1164], ["Si", 0.8333, 0.8333, 0.1164], ["Si", 0.6667, 1.0, 0.1164], ["Si", 0.8333, 0.3333, 0.1164], ["Si", 0.0, 0.6667, 0.1164], ["Si", 0.0, 0.1667, 0.1164], ["C", 0.1667, 0.6667, 0.1309], ["C", 0.3333, 0.0, 0.1309], ["C", 0.1667, 0.1667, 0.1309], ["C", 0.3333, 0.5, 0.1309], ["C", 0.5, 0.8333, 0.1309], ["C", 0.5, 0.3333, 0.1309], ["C", 0.6667, 0.6667, 0.1309], ["C", 0.8333, 0.0, 0.1309], ["C", 0.6667, 0.1667, 0.1309], ["C", 0.8333, 0.5, 0.1309], ["C", 0.0, 0.8333, 0.1309], ["C", 0.0, 0.3333, 0.1309], ["Si", 0.1667, 0.6667, 0.1746], ["Si", 0.3333, 0.0, 0.1746], ["Si", 0.1667, 0.1667, 0.1746], ["Si", 0.3333, 0.5, 0.1746], ["Si", 0.5, 0.8333, 0.1746], ["Si", 0.5, 0.3333, 0.1746], ["Si", 0.6667, 0.6667, 0.1746], ["Si", 0.8333, 0.0, 0.1746], ["Si", 0.6667, 0.1667, 0.1746], ["Si", 0.8333, 0.5, 0.1746], ["Si", 0.0, 0.8333, 0.1746], ["Si", 0.0, 0.3333, 0.1746], ["C", 1.0, 0.5, 0.189], ["C", 0.1667, 0.8333, 0.189], ["C", 0.0, 0.0, 0.189], ["C", 0.1667, 0.3333, 0.189], ["C", 0.3333, 0.6667, 0.189], ["C", 0.3333, 0.1667, 0.189], ["C", 0.5, 0.5, 0.189], ["C", 0.6667, 0.8333, 0.189], ["C", 0.5, 1.0, 0.189], ["C", 0.6667, 0.3333, 0.189], ["C", 0.8333, 0.6667, 0.189], ["C", 0.8333, 0.1667, 0.189], ["Si", 1.0, 0.5, 0.2327], ["Si", 0.1667, 0.8333, 0.2327], ["Si", 0.0, 0.0, 0.2327], ["Si", 0.1667, 0.3333, 0.2327], ["Si", 0.3333, 0.6667, 0.2327], ["Si", 0.3333, 0.1667, 0.2327], ["Si", 0.5, 0.5, 0.2327], ["Si", 0.6667, 0.8333, 0.2327], ["Si", 0.5, 1.0, 0.2327], ["Si", 0.6667, 0.3333, 0.2327], ["Si", 0.8333, 0.6667, 0.2327], ["Si", 0.8333, 0.1667, 0.2327], ["C", 0.1667, 0.6667, 0.2473], ["C", 0.3333, 0.0, 0.2473], ["C", 0.1667, 0.1667, 0.2473], ["C", 0.3333, 0.5, 0.2473], ["C", 0.5, 0.8333, 0.2473], ["C", 0.5, 0.3333, 0.2473], ["C", 0.6667, 0.6667, 0.2473], ["C", 0.8333, 0.0, 0.2473], ["C", 0.6667, 0.1667, 0.2473], ["C", 0.8333, 0.5, 0.2473], ["C", 0.0, 0.8333, 0.2473], ["C", 0.0, 0.3333, 0.2473], ["H", 0.1667, 0.6667, 0.272], ["H", 0.3333, 0.0, 0.272], ["H", 0.1667, 0.1667, 0.272], ["H", 0.3333, 0.5, 0.272], ["H", 0.5, 0.8333, 0.272], ["H", 0.5, 0.3333, 0.272], ["H", 0.6667, 0.6667, 0.272], ["H", 0.8333, 0.0, 0.272], ["H", 0.6667, 0.1667, 0.272], ["H", 0.8333, 0.5, 0.272], ["H", 0.0, 0.8333, 0.272], ["H", 0.0, 0.3333, 0.272], ["O", 0.007, 0.0163, 0.9619], ["O", 0.5149, 0.2086, 0.9094], ["Hf", 0.8932, 0.9528, 0.8724], ["O", 0.2963, 0.4844, 0.727], ["O", 0.2765, 0.2465, 0.7904], ["O", 0.0834, 0.0988, 0.9009], ["Hf", 0.22, 0.5883, 0.8154], ["O", 0.9765, 0.4747, 0.962], ["Hf", 0.0059, 0.1724, 0.9349], ["O", 0.4177, 0.2032, 0.7253], ["O", 0.4921, 0.504, 0.6701], ["O", 0.9976, 0.6197, 0.9099], ["O", 0.8194, 0.4708, 0.7344], ["Hf", 0.1643, 0.5177, 0.698], ["O", 0.844, 0.8234, 0.9144], ["O", 0.1686, 0.2085, 0.7259], ["O", 0.3179, 0.6556, 0.6702], ["O", 0.1908, 0.4432, 0.8491], ["O", 0.0957, 0.439, 0.7847], ["O", 0.2808, 0.6362, 0.8959], ["O", 0.1093, 0.365, 0.907], ["O", 0.373, 0.5558, 0.782], ["O", 0.6718, 0.33, 0.9634], ["Hf", 0.46, 0.2728, 0.8149], ["Hf", 0.5562, 0.6136, 0.8078], ["O", 0.1605, 0.6492, 0.7306], ["O", 0.8218, 0.0548, 0.9088], ["O", 0.6079, 0.2637, 0.847], ["O", 0.998, 0.8234, 0.8737], ["O", 0.7094, 0.0841, 0.8135], ["Hf", 0.1948, 0.9026, 0.8531], ["O", 0.4088, 0.8998, 0.7238], ["O", 0.0617, 0.0005, 0.8338], ["Hf", 0.6522, 0.9577, 0.936], ["O", 0.5611, 0.9074, 0.7694], ["O", 0.5155, 0.9999, 0.9642], ["O", 0.6847, 0.859, 0.8629], ["O", 0.9973, 0.0147, 0.671], ["O", 0.1811, 0.8526, 0.6714], ["Hf", 0.3644, 0.3405, 0.7019], ["O", 0.9925, 0.4912, 0.6706], ["O", 0.2351, 0.9344, 0.8999], ["O", 0.9988, 0.1118, 0.7774], ["O", 0.9388, 0.4205, 0.8405], ["Hf", 0.3742, 0.7181, 0.7493], ["Hf", 0.7737, 0.9892, 0.7799], ["O", 0.8052, 0.0177, 0.7299], ["Hf", 0.7924, 0.2332, 0.8516], ["O", 0.8371, 0.7472, 0.7304], ["O", 0.6664, 0.8419, 0.6719], ["O", 0.95, 0.1631, 0.8561], ["O", 0.328, 0.2119, 0.8557], ["O", 0.6781, 0.3378, 0.6704], ["Hf", 0.9816, 0.1362, 0.7032], ["O", 0.1735, 0.3393, 0.9621], ["O", 0.687, 0.5085, 0.9081], ["O", 0.8382, 0.6545, 0.9609], ["O", 0.33, 0.1712, 0.6708], ["Hf", 0.1782, 0.2695, 0.8695], ["O", 0.3317, 0.6579, 0.9624], ["O", 0.54, 0.1835, 0.7837], ["O", 0.6773, 0.823, 0.9651], ["O", 0.0167, 0.7948, 0.7846], ["O", 0.5363, 0.714, 0.9144], ["Hf", 0.1159, 0.0123, 0.7905], ["O", 0.154, 0.9254, 0.7335], ["Hf", 0.0648, 0.5118, 0.8795], ["O", 0.5341, 0.4737, 0.8409], ["O", 0.1738, 0.8509, 0.9592], ["Hf", 0.8192, 0.4405, 0.9316], ["Hf", 0.9992, 0.7221, 0.7433], ["O", 0.3681, 0.3991, 0.8993], ["Hf", 0.611, 0.9642, 0.7062], ["O", 0.4993, 0.0057, 0.6712], ["Hf", 0.5205, 0.3535, 0.8817], ["Hf", 0.4774, 0.9819, 0.8033], ["Hf", 0.1819, 0.3367, 0.765], ["Hf", 0.3127, 0.9981, 0.7027], ["O", 0.4352, 0.6807, 0.833], ["O", 0.8267, 0.1611, 0.6727], ["O", 0.4953, 0.5134, 0.9613], ["Hf", 0.0306, 0.8156, 0.9208], ["O", 0.9964, 0.3285, 0.7187], ["O", 0.4217, 0.9251, 0.848], ["O", 0.3401, 0.151, 0.9619], ["O", 0.1715, 0.3351, 0.6718], ["O", 0.6633, 0.1759, 0.7243], ["Hf", 0.8183, 0.3386, 0.7009], ["Hf", 0.6726, 0.6727, 0.702], ["O", 0.5491, 0.7545, 0.723], ["O", 0.1508, 0.6921, 0.8474], ["Hf", 0.3148, 0.52, 0.9291], ["O", 0.5576, 0.4753, 0.7237], ["O", 0.3062, 0.7755, 0.7887], ["Hf", 0.3895, 0.037, 0.9322], ["O", 0.8077, 0.6622, 0.6706], ["O", 0.507, 0.9484, 0.907], ["O", 0.73, 0.8025, 0.7965], ["Hf", 0.6711, 0.6574, 0.934], ["O", 0.8469, 0.3364, 0.8961], ["Hf", 0.4752, 0.7926, 0.8735], ["O", 0.575, 0.4444, 0.7845], ["O", 0.2995, 0.0206, 0.811], ["O", 0.8241, 0.1432, 0.9627], ["Hf", 0.6045, 0.3349, 0.7484]]}, "definitions": "The barrier for holes is the channel's valence edge less the insulator's, and that for electrons is the insulator's conduction edge less the channel's. By our own rule, the glass's valence edge passes over one filled level for every 20 anions, which in oxides usually puts it 0.2 to 0.7 eV under the highest, and with nitrogen can put it further. Its conduction edge passes over up to as many empty levels that are spread over fewer than ten atoms.", "notes_on_the_results": {"known_limit": "Against 12 measured cases on GaN and SiC, ten of this method's conduction edges were within about 0.8 eV, as often high as low. MgO's was about 3 eV too low, and that of an oxide of Al and Ti 1.5 eV too high. So a change in the barrier for electrons between insulators was no better than predicting none. "}, "run_times": ["r²SCAN and HSE06 on the channel's crystal (8 atoms): 8 s on 16 vCPUs (Intel Xeon).", "melt, quench and vibrations of the glass with PET-MAD, 6 runs (99 atoms): 858 to 1,550 s each on 4 vCPUs (AMD EPYC, Intel Xeon).", "r²SCAN relaxation of the glass in the DFT code, 6 runs (99 atoms): 121 to 575 s each on 16 vCPUs (AMD EPYC, Intel Xeon).", "levels of the glass in the DFT code, once with HSE06 and twice with dielectric-dependent PBE0, 6 runs (99 atoms): 457 to 883 s each on 16 vCPUs (AMD EPYC, Intel Xeon).", "melt and quench of the insulator on the channel with PET-MAD, 10 runs (273 atoms): 792 to 1,488 s each on 16 vCPUs (AMD EPYC, Intel Xeon).", "r²SCAN relaxation of the stack in the DFT code, 10 runs (369 atoms): 219 to 499 s each on 16 vCPUs (AMD EPYC)."]}